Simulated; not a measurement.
{"formula": "Ca2RuInN", "space_group": "P4/mmm", "property": "plasma frequency and Fermi velocity", "method": {"name": "r²SCAN", "program": "The DFT code and BoltzTraP2 26.3.1", "known_error": "In our tests on 28 metals, its plasma frequencies missed the measured ones by 13% in the median and were mostly too high, most of all in the magnets Fe and FeSn, at 1.7 and 2.6 times the measured."}, "notes": ["BoltzTraP2 interpolated the bands from 195 irreducible k-points. The sums over the Fermi surface are at 300 K, without spin–orbit coupling. The plasma frequency is Drude's, unscreened. All electrons are taken to have one mean free path λ, which isn't calculated. Correlations that make electrons heavier are left out."], "values": {"plasma_frequency_eV": 4.53, "rms_fermi_velocity_1e5_m_per_s": 7.69, "resistivity_times_mean_free_path_1e-16_ohm_m2": 18.7, "lowest_plasma_frequency_eV": 4.07, "highest_plasma_frequency_eV": 4.75, "resistivity_times_mean_free_path_along_best_axis_1e-16_ohm_m2": 17.3, "resistivity_times_mean_free_path_along_worst_axis_1e-16_ohm_m2": 22.1}, "structure": {"cell": {"a": 5.051, "c": 3.829}, "sites": [["Ca", "2e", 0, 0.5, 0.5], ["Ru", "1a", 0, 0, 0], ["In", "1c", 0.5, 0.5, 0], ["N", "1b", 0, 0, 0.5]], "relaxed_in": "r²SCAN", "starting_structure": "a calculated one from the Alexandria database"}, "ground_state": {"method": "r²SCAN", "program": "dft", "energy_above_hull_meV_per_atom": 83, "magnetic_order": "none"}, "notes_on_the_results": {"notes": ["The plasma frequency is 4.75 eV in the ab plane and 4.07 along c, with a root mean square of 4.53. On their own k-mesh, these sums have 0.26 states per eV and atom at the Fermi level.", "The resistivity times λ is 17.3 × 10⁻¹⁶ Ω m² in the ab plane and 22.1 along c, with a harmonic mean of 18.7."]}, "run_times": {"this_property": ["r²SCAN single point with band energies, 3 runs (5 atoms, 432 k-points): from 11 s (bands at 90 k-points) to 16 s (bands at 195 k-points) on 4 vCPUs (AMD EPYC), summing to 41 s.", "BoltzTraP2, band interpolation and Boltzmann transport, 2 runs (5 atoms, 5 bands): 10 s (90 irreducible k-points) and 10 s (195 irreducible k-points) on 4 vCPUs (AMD EPYC).", "Together these used 4.1 vCPU-minutes."]}}